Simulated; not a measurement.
{"material": "amorphous Ta₆₉Ti₁₉Sr₁₂ oxide", "family": "amorphous high-κ oxides", "design": {"base": "Ta", "second": "Ti", "second_percent": 19, "third": "Sr", "third_percent": 12, "fourth": null, "fourth_percent": 0, "nitrogen": 0}, "nominal_atomic_percent": {"O": 68.99, "Sr": 3.72, "Ta": 21.4, "Ti": 5.89}, "method": "One cell of this glass, which learned potentials quenched from the melt and DFT then relaxed. One cell's values scatter about the glass's. Springs kept the hot anions from pairing. So fast a quench leaves more disorder than a real glass has, and the composition may really crystallise or unmix. VASP then calculated the cells in r²SCAN+rVV10 at one k-point, without spin. A cell counts as relaxed if no force is over 0.15 eV/Å. A learned potential proposes how the ions follow a strain or a field, and directions in which it slides are pinned. That can leave one cell's modulus a fifth too high. The moduli are Voigt's averages, an upper bound. Neighbours are counted within 1.32 times the cation's usual distance to its three nearest anions, and their means are over the cations. The mean bond length averages each kind of bond's median. The formation energy is from the elements' crystals and molecules, whose runs had their own cutoff and k-meshes, with no correction. The electrons' responses are plain r²SCAN's. The spectrum is of independent electrons on a finer mesh, with the empty bands raised by HSE06's shift. Tauc's line is fitted where α is 30,000 to 200,000 per cm, and no gap is given where it ends well below the cells' lowest transitions. The index is at 633 nm, from ε∞ in a finite field, with that spectrum's dispersion.", "check_against_measurements": {"summary": "Against measurements on dense films and bulk glasses of oxides and oxynitrides, this method's mean error, and its root-mean-square error in a change, were: density 1% low and 5% (45 cases); Young's modulus 18% low and 21% (29 cases); index 1% high and 3% (34 cases); dielectric constant κ 3% low and 37% (76 cases); Tauc gap 13% low and 23% (31 cases, and 1 with no value). Over amorphous materials of all sorts, they were 1% high and 2% for 50 bond lengths, and 1% high and 13% for 53 coordination numbers. No formation energy or thermal conductivity was compared.", "properties": {"density": {"bar": "met", "least_change_taken_as_resolved": "12%"}, "Young's modulus": {"bar": "missed, with an error in a change of 21% (23% among films), against a bar of 11% and 64% for predicting no change", "least_change_taken_as_resolved": "26%"}, "refractive index": {"bar": "missed, with an error in a change of 4.1% among films, against a bar of 3.5% and 19% for predicting no change", "least_change_taken_as_resolved": "7%"}, "dielectric constant κ": {"bar": "missed, with an error in a change of 37% (45% among films), against a bar of 15% and 90% for predicting no change", "least_change_taken_as_resolved": "57%"}, "Tauc gap": {"bar": "missed, with an error in a change of 23%, against a bar of 9% and 39% for predicting no change", "least_change_taken_as_resolved": "26%"}, "mean bond length": {"bar": "missed, with an error in a change of 2.7% among films, against a bar of 2% and 22% for predicting no change", "least_change_taken_as_resolved": "4%"}, "mean coordination number": {"bar": "missed, with an error in a change of 13% (15% among films), against a bar of 10% and 69% for predicting no change", "least_change_taken_as_resolved": "17%"}}}, "atoms_in_the_cell": {"O": 71, "Sr": 4, "Ta": 22, "Ti": 6}, "density_g_per_cm3": 6.665, "youngs_modulus_gpa": 85.243, "mean_coordination": 5.781, "mean_bond_length_angstrom": 2.053, "formation_energy_ev_per_atom": -3.138, "bulk_modulus_gpa": 71.059, "shear_modulus_gpa": 32.784, "failures": [], "structure_from_the_learned_potential": {"cubic_cell_side_angstrom": 11.305, "positions_angstrom": {"O": [[5.905, 10.777, 2.994], [6.568, 0.724, 5.013], [9.773, 4.046, 5.258], [10.86, 6.472, 7.137], [0.092, 0.107, 8.872], [7.978, 8.868, 3.043], [5.529, 2.9, 4.333], [9.826, 10.855, 6.749], [3.152, 3.975, 2.743], [3.052, 9.869, 7.84], [7.274, 9.705, 5.72], [10.31, 9.038, 1.604], [3.4, 3.5, 5.604], [6.006, 5.688, 8.26], [9.628, 6.695, 4.668], [10.187, 9.154, 4.514], [4.156, 2.836, 8.499], [3.447, 3.077, 11.272], [3.511, 0.631, 4.507], [8.737, 6.48, 2.265], [5.252, 8.012, 6.402], [9.85, 2.26, 8.403], [3.169, 0.299, 9.849], [6.334, 6.441, 0.742], [8.23, 5.36, 10.154], [2.186, 1.273, 6.927], [11.028, 4.688, 9.341], [0.67, 10.763, 0.013], [0.274, 7.027, 2.805], [8.117, 7.178, 6.998], [2.166, 5.125, 10.378], [2.331, 6.942, 1.032], [3.226, 9.37, 5.092], [0.421, 10.89, 3.274], [8.718, 4.467, 7.702], [7.382, 1.188, 1.443], [5.974, 10.0, 8.384], [7.608, 0.955, 7.558], [5.829, 5.201, 3.157], [7.357, 5.248, 5.577], [8.041, 9.525, 0.32], [7.685, 3.888, 1.44], [1.542, 7.212, 8.985], [9.015, 0.2, 4.038], [4.338, 6.266, 10.146], [10.226, 3.422, 11.24], [10.038, 0.679, 0.974], [8.722, 10.801, 9.602], [1.002, 2.233, 2.666], [9.659, 2.803, 2.733], [8.111, 2.529, 10.444], [4.678, 0.298, 6.787], [11.085, 1.574, 5.07], [3.082, 6.222, 3.752], [5.638, 10.497, 10.744], [1.08, 1.971, 0.174], [4.578, 1.882, 2.052], [3.483, 8.824, 10.427], [1.05, 4.129, 6.813], [0.773, 4.627, 3.901], [5.048, 8.009, 3.597], [1.005, 10.426, 5.988], [2.561, 0.561, 1.586], [1.535, 2.65, 9.225], [2.208, 6.949, 6.194], [6.779, 7.927, 9.844], [1.059, 4.526, 1.195], [10.48, 8.778, 10.088], [5.698, 4.202, 10.379], [4.781, 5.771, 5.555], [3.03, 4.965, 8.08]], "Sr": [[5.799, 8.796, 1.488], [0.09, 8.989, 7.877], [7.697, 2.826, 5.811], [5.706, 1.723, 11.103]], "Ta": [[1.602, 5.74, 2.577], [9.968, 9.955, 0.015], [6.431, 11.03, 6.852], [4.397, 4.477, 4.145], [5.061, 1.114, 3.703], [3.906, 4.209, 9.78], [9.28, 5.76, 6.221], [9.258, 3.816, 9.408], [1.394, 5.93, 7.435], [0.748, 3.791, 10.719], [10.935, 3.125, 4.022], [9.816, 7.828, 3.095], [3.969, 7.639, 4.972], [7.541, 10.399, 3.989], [2.69, 7.083, 10.527], [6.531, 6.06, 10.166], [8.752, 2.267, 1.016], [2.607, 3.073, 7.212], [10.743, 10.92, 4.975], [2.879, 10.886, 6.211], [6.382, 6.492, 6.661], [0.668, 0.527, 1.713]], "Ti": [[1.386, 0.803, 9.937], [9.578, 0.511, 8.278], [4.128, 10.153, 9.364], [7.148, 9.73, 10.045], [2.779, 2.441, 1.618], [7.239, 5.465, 2.027]]}}, "structure_relaxed_by_dft": {"cubic_cell_side_angstrom": 11.276, "positions_angstrom": {"O": [[6.082, 10.736, 3.065], [6.434, 0.64, 5.184], [9.747, 4.162, 5.117], [10.793, 6.461, 7.132], [0.047, 0.152, 8.912], [7.817, 8.762, 2.992], [5.585, 2.844, 4.253], [9.759, 10.88, 6.792], [3.214, 3.865, 2.671], [2.73, 9.736, 7.814], [7.264, 9.61, 5.823], [10.294, 9.114, 1.644], [3.431, 3.421, 5.561], [6.009, 5.598, 8.217], [9.667, 6.923, 4.706], [9.662, 9.487, 4.389], [4.186, 2.793, 8.419], [3.486, 2.996, 11.226], [3.602, 0.544, 4.576], [8.767, 6.447, 2.251], [5.133, 7.962, 6.431], [9.806, 2.292, 8.233], [3.182, 0.274, 9.751], [6.334, 6.407, 0.738], [8.258, 5.328, 10.091], [2.121, 1.232, 6.867], [11.091, 4.684, 9.267], [0.715, 10.738, 0.023], [0.258, 7.136, 2.814], [8.036, 7.183, 6.961], [2.246, 5.091, 10.401], [2.379, 6.999, 1.007], [3.048, 9.268, 5.066], [0.324, 10.919, 3.329], [8.76, 4.507, 7.624], [7.394, 1.182, 1.374], [5.971, 9.805, 8.392], [7.508, 0.901, 7.683], [5.822, 5.185, 3.139], [7.35, 5.244, 5.522], [8.052, 9.406, 0.334], [7.668, 3.891, 1.385], [1.541, 7.136, 8.959], [8.84, 0.546, 4.268], [4.376, 6.215, 10.078], [10.241, 3.386, 11.136], [10.037, 0.692, 0.925], [8.701, 10.791, 9.677], [1.04, 2.221, 2.674], [9.702, 2.85, 2.643], [8.143, 2.517, 10.342], [4.522, 0.038, 7.061], [11.074, 1.704, 5.113], [3.088, 6.146, 3.692], [5.657, 10.457, 10.733], [1.132, 1.97, 0.208], [4.616, 1.729, 2.004], [3.549, 8.781, 10.197], [1.034, 4.057, 6.739], [0.835, 4.681, 3.86], [4.971, 8.013, 3.619], [0.878, 10.4, 5.928], [2.548, 0.47, 1.63], [1.587, 2.633, 9.211], [2.156, 6.857, 6.161], [6.8, 7.847, 9.817], [0.943, 4.645, 1.171], [10.497, 8.746, 10.084], [5.716, 4.143, 10.351], [4.753, 5.719, 5.516], [2.981, 4.897, 8.064]], "Sr": [[5.767, 8.811, 1.529], [0.146, 8.976, 7.887], [7.79, 2.744, 5.786], [5.727, 1.662, 10.991]], "Ta": [[1.554, 5.872, 2.511], [9.926, 9.953, 11.266], [6.384, 10.94, 6.907], [4.388, 4.402, 4.096], [5.127, 1.038, 3.687], [3.93, 4.154, 9.734], [9.22, 5.814, 6.158], [9.29, 3.835, 9.331], [1.328, 5.85, 7.419], [0.796, 3.791, 10.699], [10.959, 3.212, 3.95], [9.666, 7.898, 3.049], [3.882, 7.565, 4.967], [7.697, 10.3, 4.128], [2.739, 7.077, 10.452], [6.532, 6.015, 10.123], [8.749, 2.286, 0.959], [2.602, 3.02, 7.177], [10.625, 11.108, 4.995], [2.77, 10.8, 6.166], [6.312, 6.458, 6.627], [0.655, 0.518, 1.72]], "Ti": [[1.416, 0.783, 9.936], [9.525, 0.541, 8.315], [4.08, 10.125, 9.055], [7.117, 9.678, 10.06], [2.848, 2.342, 1.603], [7.222, 5.452, 2.019]]}}, "run_times": ["melt and quench on the learned potential PET-MAD-S 1.6 (with VASP's single points, to correct its pressure), 6 runs (101 to 103 atoms): 7,374 to 8,135 s each on 4 vCPUs (AMD EPYC, Intel Xeon).", "r²SCAN+rVV10 relaxation in VASP, 6 runs (101 to 103 atoms): 681 to 3,503 s each on 16 vCPUs (AMD EPYC, Intel Xeon).", "r²SCAN response to a field in VASP, 4 runs (101 to 103 atoms): 2,038 to 3,167 s each on 16 vCPUs (AMD EPYC, Intel Xeon).", "r²SCAN+rVV10 force constants in VASP, 4 runs (101 to 103 atoms): 759 to 987 s each on 16 vCPUs (AMD EPYC, Intel Xeon).", "r²SCAN+rVV10 elastic constants in VASP, 6 runs (101 to 103 atoms): 1,144 to 2,210 s each on 16 vCPUs (AMD EPYC, Intel Xeon).", "HSE06 levels in VASP, 4 runs (101 to 103 atoms): 223 to 491 s each on 16 vCPUs (AMD EPYC, Intel Xeon).", "r²SCAN optical spectrum in VASP, 4 runs (101 to 103 atoms): 875 to 1,400 s each on 16 vCPUs (AMD EPYC)."]}